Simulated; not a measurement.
{"formula": "Cr3BO6", "space_group": "Pnma", "property": "orbital make-up of the electronic states", "method": {"name": "r²SCAN+U (U = 1 eV on Cr), with Löwdin's projections of the states", "program": "our DFT code", "known_error": "In our tests on eleven compounds of Cr to Ni, VASP's U, which acts on other orbitals than our DFT code's, gave the d states 1 to 9 points more of the valence edge, in one made the lowest empty state another band's, and moved the d states' centre up by up to 0.4 eV and the anion's p down by up to 0.6 in the five where those were compared, while another choice of orbitals often changes a share by 10 to 60% of itself."}, "notes": ["Our DFT code projects the states on free atoms' orbitals, made orthogonal by Löwdin's method, and our own script averages over energy, so counts and shares are approximate.", "A shell's centre is the mean energy of the middle 80% of its filled states, over all its element's atoms, and its marks are the means around their 10% and 90% points. Its count includes its share of the bonds, so a formally empty shell has one too.", "What a shell has below the lowest energy that is counted, as in the 2s bands of N, O and F, is left out, so its count can be short.", "Energies are from the valence-band top, and states are counted down to −12 eV. A shell may have gaps between its marks, so its centre is a mean and needn't be a level. Weight in a distant band can pull a mark far out, and the centre too.", "The U lowers the filled states of the shell that it acts on and raises the empty ones, so these figures depend on its size.", "The shares of the highest filled and the lowest empty state are means over any states that are degenerate with them. Those within 0.3 eV can differ, since a flatter band nearby can outweigh that state.", "The rest of the states lies in shells that aren't named, such as most elements' outer s, or in no orbital, as between the atoms. Most metals' empty p shells aren't projected on, so their neighbours' counts and shares take in part of that weight.", "The remaining notes are on the crystal's structure and ground state.", "In our tests on oxides, the gap in r²SCAN with a U missed measured ones by 0.5 eV on average, and was about as often too wide as too narrow.", "r²SCAN+U can choose the wrong magnetic order, or give one to a crystal that really has none."], "caution": "The crystal's structure or ground state is in some doubt; see the notes after the results.", "values": {"filled_shells": {"Cr 3d": {"electrons_per_atom": 4.1, "centre_eV": -2.56, "lower_mark_eV": -5.9, "upper_mark_eV": -0.5}, "B 2p": {"electrons_per_atom": 1.0, "centre_eV": -6.92, "lower_mark_eV": -8.0, "upper_mark_eV": -4.3}, "O 2p": {"electrons_per_atom": 5.0, "centre_eV": -4.45, "lower_mark_eV": -7.5, "upper_mark_eV": -1.8}}, "shares_within_0.3_eV_of_the_valence_band_top_percent": {"Cr 3d": 53, "O 2p": 44, "the rest": 3}, "shares_within_0.3_eV_of_the_conduction_band_bottom_percent": {"Cr 3d": 77, "O 2p": 12, "B 2p": 1, "the rest": 10}, "shares_of_the_highest_filled_state_percent": {"Cr 3d": 55, "O 2p": 41, "the rest": 4}, "shares_of_the_lowest_empty_state_percent": {"Cr 3d": 77, "O 2p": 11, "B 2p": 1, "the rest": 12}}, "structure": {"cell": {"a": 9.891, "b": 8.406, "c": 4.426}, "sites": [["Cr", "4c", 0.0954, 0.25, 0.0228], ["Cr", "8d", 0.1282, 0.5695, 0.5016], ["B", "4c", 0.2787, 0.25, 0.5793], ["O", "4c", 0.2769, 0.25, 0.2535], ["O", "4c", 0.4186, 0.25, 0.7162], ["O", "8d", 0.0326, 0.0815, 0.2664], ["O", "8d", 0.2112, 0.1098, 0.7278]], "relaxed_in": "r²SCAN+U (U = 1 eV on Cr)", "starting_structure": "a measured one from the Crystallography Open Database"}, "ground_state": {"method": "r²SCAN+U", "program": "our DFT code", "energy_above_hull_meV_per_atom": 21, "magnetic_order": "antiferromagnetic", "kind_of_order_is_decided_in_this_method": false}, "notes_on_the_results": {"notes": ["The remaining notes are on the crystal's structure and ground state.", "The magnetic order is undecided, since the lowest states are too close to rank with confidence.", "The gap depends on the order: in r²SCAN+U and on the same k-points, another state, with a net moment of 3.0 μB per formula unit, has a gap that is 0.14 eV narrower.", "In its magnetic order, a distortion shifts atoms by up to 0.01 Å, which is averaged out in the structure that is given."]}, "run_times": {"this_property": ["Our DFT code, r²SCAN+U single point with density of states (40 atoms, 54 k-points, 546-point k-mesh for the density of states, spin-polarised): 6.3 min on 16 vCPUs (AMD EPYC)."]}}